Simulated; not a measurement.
{"material": "amorphous Mg₀.₆B₀.₄O₁.₂ on 4H-SiC", "family": "amorphous insulators on GaN and silicon carbide", "design": {"channel": "4H-SiC", "host": "Mg", "guest": "B", "share": 0.4, "nitrogen": 0}, "what": "one cell of amorphous Mg₀.₆B₀.₄O₁.₂", "formula": "Mg36B24O72", "method": "Quenched from the melt with the learned potential PET-MAD, which also gave the vibrations, and relaxed with its cell in r²SCAN (our DFT code). The gap with vibrations is from one snapshot, so its difference from the gap at rest is noisy. A gap is at Γ. It passes over one filled level for every 20 anions, and up to as many empty ones that are spread over fewer than ten atoms. The optical permittivity is from r²SCAN in VASP.", "check_against_measurements": {"summary": "Barriers for holes were compared with 18 photoemission values from three groups, mostly of simple oxides on GaN. A change of insulator within one group's values was 0.63 eV off, against 1.03 eV for predicting no change, but among the metal oxides alone it was hardly better than predicting no change. Barriers for electrons failed the same check (1.6 eV off, no better than no change), and oxynitrides, the interface's own dipole and the other properties are unchecked.", "properties": {"barrier for holes": {"bar": "missed, with an error in a change of 0.63 eV, where 0.5 was allowed and predicting no change gives 1.03", "least_change_taken_as_resolved": "0.65 eV"}}, "failed": {"barrier for electrons": "an error in a change of 1.63 eV, against a bar of 0.50 and 1.60 for predicting no change"}}, "known_limit": "Against 12 measured cases on GaN and SiC, ten of this method's conduction edges were within about 0.8 eV, as often high as low. MgO's was about 3 eV too low, and that of an oxide of Al and Ti 1.5 eV too high. So a change in the barrier for electrons between insulators was no better than predicting none.", "caveats": ["By our own rule, a cell is partly crystallised if its cations' strongest Bragg peak is over half a perfect crystal's. Glassy ones have 0.15 to 0.4 of it, and some lie between.", "The hybrid's gaps of these glasses can miss those of real films by about 2 eV either way. Silica's is 9.9 eV against a measured 8.9 (Afanas'ev and Stesmans, 2000), and MgO's barriers on GaN are 2.3 eV for holes and 0.1 for electrons, against a measured 1.2 and 2.8 (Supardan and colleagues, 2019)."], "quench_ps": 14.7, "partly_crystallised": false, "density_g_cm3": 2.35, "optical_permittivity_zz": 2.333, "gap_ev": {"r2scan": 4.352, "hse06": 5.467, "dielectric_dependent_pbe0": 7.956, "dielectric_dependent_pbe0_with_vibrations": 7.662}, "cations": {"B": {"anions_around": 3.042, "median_bond_angstrom": 1.377}, "Mg": {"anions_around": 4.778, "median_bond_angstrom": 2.029}}, "largest_force_left_ev_angstrom": 0.037, "structure_from_learned_potential": {"lattice_angstrom": [[11.73, 0.0, 0.0], [0.0, 11.73, 0.0], [0.0, 0.0, 11.73]], "sites_fractional": [["Mg", 0.5005, 0.69, 0.9734], ["B", 0.3033, 0.6406, 0.8199], ["O", 0.2425, 0.5711, 0.7435], ["O", 0.6143, 0.7672, 0.0805], ["O", 0.1103, 0.8158, 0.6667], ["O", 0.4889, 0.2256, 0.6792], ["Mg", 0.8677, 0.044, 0.2588], ["Mg", 0.3381, 0.3781, 0.2415], ["B", 0.4194, 0.0831, 0.9009], ["O", 0.1804, 0.9423, 0.9379], ["O", 0.0656, 0.1478, 0.7716], ["B", 0.806, 0.2136, 0.0794], ["O", 0.5349, 0.9222, 0.1794], ["Mg", 0.5213, 0.7365, 0.2271], ["O", 0.0429, 0.6885, 0.8376], ["O", 0.5953, 0.5629, 0.2406], ["Mg", 0.3677, 0.4373, 0.9582], ["O", 0.654, 0.227, 0.4727], ["B", 0.7407, 0.164, 0.4272], ["O", 0.3932, 0.6955, 0.112], ["O", 0.5127, 0.0701, 0.8197], ["O", 0.6046, 0.5489, 0.9028], ["O", 0.2954, 0.4103, 0.6295], ["B", 0.6394, 0.5458, 0.5766], ["O", 0.4732, 0.1259, 0.0113], ["O", 0.7734, 0.4466, 0.8676], ["O", 0.7329, 0.0526, 0.3885], ["Mg", 0.1675, 0.123, 0.8949], ["Mg", 0.8347, 0.4486, 0.7119], ["O", 0.3847, 0.9585, 0.9261], ["Mg", 0.8765, 0.3222, 0.2941], ["Mg", 0.0924, 0.6372, 0.6881], ["B", 0.762, 0.7877, 0.2785], ["O", 0.8223, 0.1973, 0.1932], ["O", 0.851, 0.2917, 0.6668], ["B", 0.2866, 0.9474, 0.9899], ["Mg", 0.5162, 0.6003, 0.7686], ["B", 0.4518, 0.2402, 0.0495], ["Mg", 0.1051, 0.8939, 0.3521], ["Mg", 0.9398, 0.7817, 0.1639], ["O", 0.2079, 0.1897, 0.6242], ["O", 0.2915, 0.7539, 0.8231], ["Mg", 0.1285, 0.1144, 0.4467], ["B", 0.5041, 0.8848, 0.5637], ["O", 0.8206, 0.0389, 0.8562], ["Mg", 0.319, 0.9178, 0.4675], ["B", 0.102, 0.1578, 0.6605], ["B", 0.1095, 0.3729, 0.3438], ["O", 0.9031, 0.2055, 0.0086], ["Mg", 0.6789, 0.286, 0.6334], ["O", 0.088, 0.8429, 0.1905], ["Mg", 0.4187, 0.8675, 0.7843], ["O", 0.4861, 0.8825, 0.4453], ["O", 0.9365, 0.016, 0.082], ["B", 0.3221, 0.6018, 0.1437], ["O", 0.7144, 0.497, 0.0948], ["O", 0.4769, 0.1036, 0.3241], ["O", 0.943, 0.6287, 0.4615], ["O", 0.7562, 0.6326, 0.7908], ["O", 0.0024, 0.0278, 0.3614], ["O", 0.1401, 0.6364, 0.5042], ["Mg", 0.6726, 0.7779, 0.7351], ["O", 0.3915, 0.2428, 0.1485], ["B", 0.0425, 0.6895, 0.4791], ["Mg", 0.8244, 0.9226, 0.9826], ["Mg", 0.9019, 0.0428, 0.5015], ["B", 0.3706, 0.1342, 0.3711], ["B", 0.8247, 0.9652, 0.7614], ["O", 0.2817, 0.385, 0.8263], ["O", 0.4784, 0.4246, 0.3327], ["Mg", 0.8891, 0.7149, 0.8583], ["B", 0.2725, 0.4519, 0.7325], ["O", 0.744, 0.4291, 0.2845], ["O", 0.8628, 0.7608, 0.0176], ["O", 0.545, 0.6082, 0.6109], ["O", 0.8507, 0.2054, 0.4258], ["O", 0.5354, 0.7596, 0.8243], ["Mg", 0.1067, 0.9761, 0.098], ["Mg", 0.5262, 0.2718, 0.3824], ["O", 0.0979, 0.2902, 0.4332], ["O", 0.7046, 0.232, 0.0282], ["O", 0.0191, 0.1402, 0.5784], ["Mg", 0.8906, 0.1591, 0.753], ["B", 0.6857, 0.4877, 0.2055], ["B", 0.9409, 0.5252, 0.5267], ["Mg", 0.7467, 0.6613, 0.0837], ["O", 0.0304, 0.8074, 0.4805], ["O", 0.1596, 0.9537, 0.5218], ["O", 0.4907, 0.3304, 0.988], ["Mg", 0.5797, 0.7188, 0.4716], ["Mg", 0.4239, 0.0568, 0.164], ["O", 0.2323, 0.6294, 0.2096], ["O", 0.6773, 0.4539, 0.6367], ["B", 0.551, 0.1654, 0.7533], ["O", 0.9692, 0.527, 0.6386], ["Mg", 0.656, 0.3847, 0.9777], ["O", 0.2174, 0.4279, 0.3505], ["O", 0.692, 0.5923, 0.483], ["Mg", 0.2497, 0.3316, 0.4961], ["Mg", 0.593, 0.9647, 0.3441], ["O", 0.6068, 0.8435, 0.5983], ["O", 0.2882, 0.9543, 0.1068], ["O", 0.0919, 0.1341, 0.0391], ["Mg", 0.1388, 0.8179, 0.8292], ["O", 0.8124, 0.6822, 0.2472], ["Mg", 0.6609, 0.1031, 0.9246], ["O", 0.3468, 0.4922, 0.113], ["Mg", 0.2588, 0.6346, 0.3767], ["B", 0.977, 0.1224, 0.0429], ["O", 0.2807, 0.0619, 0.3726], ["O", 0.2571, 0.8078, 0.3582], ["Mg", 0.9485, 0.2906, 0.5314], ["Mg", 0.2516, 0.7956, 0.1927], ["O", 0.6668, 0.9589, 0.0238], ["O", 0.6577, 0.7926, 0.3304], ["O", 0.0265, 0.3885, 0.269], ["O", 0.3636, 0.244, 0.4098], ["O", 0.3878, 0.5867, 0.8807], ["O", 0.8453, 0.0111, 0.6581], ["O", 0.8957, 0.4383, 0.4685], ["O", 0.6614, 0.1932, 0.7756], ["B", 0.1048, 0.8633, 0.5648], ["B", 0.7126, 0.5436, 0.8545], ["O", 0.4091, 0.911, 0.6252], ["Mg", 0.3312, 0.2493, 0.7254], ["B", 0.5072, 0.5345, 0.3175], ["O", 0.4515, 0.6301, 0.358], ["O", 0.3257, 0.1478, 0.8652], ["B", 0.6071, 0.8879, 0.0915], ["O", 0.8117, 0.8522, 0.7896], ["Mg", 0.8077, 0.5589, 0.3731], ["O", 0.8215, 0.8801, 0.2422]]}, "structure_after_r2scan": {"lattice_angstrom": [[11.662, -0.048, 0.001], [-0.048, 11.728, -0.146], [0.001, -0.146, 11.815]], "sites_fractional": [["Mg", 0.5025, 0.6899, 0.9683], ["B", 0.3039, 0.6365, 0.8115], ["O", 0.2389, 0.5639, 0.7395], ["O", 0.6162, 0.7669, 0.0798], ["O", 0.1056, 0.8046, 0.6599], ["O", 0.4957, 0.2297, 0.6852], ["Mg", 0.8694, 0.0444, 0.2693], ["Mg", 0.3347, 0.384, 0.2179], ["B", 0.4209, 0.0832, 0.8974], ["O", 0.1795, 0.9418, 0.9347], ["O", 0.0489, 0.1554, 0.7848], ["B", 0.8, 0.2118, 0.0939], ["O", 0.5352, 0.923, 0.1792], ["Mg", 0.5229, 0.7391, 0.2234], ["O", 0.0442, 0.6864, 0.8356], ["O", 0.5898, 0.5625, 0.2342], ["Mg", 0.3736, 0.4372, 0.9461], ["O", 0.6489, 0.2304, 0.4722], ["B", 0.735, 0.1608, 0.4349], ["O", 0.3923, 0.7007, 0.106], ["O", 0.5167, 0.072, 0.8179], ["O", 0.6069, 0.551, 0.9016], ["O", 0.2892, 0.4, 0.6254], ["B", 0.6343, 0.551, 0.5725], ["O", 0.4779, 0.1257, 0.0082], ["O", 0.7781, 0.4521, 0.8642], ["O", 0.7269, 0.0465, 0.4044], ["Mg", 0.1657, 0.1341, 0.8955], ["Mg", 0.8329, 0.4561, 0.7056], ["O", 0.3848, 0.9596, 0.9203], ["Mg", 0.8599, 0.3157, 0.3058], ["Mg", 0.0906, 0.6317, 0.6864], ["B", 0.7623, 0.7894, 0.2793], ["O", 0.8017, 0.1868, 0.2058], ["O", 0.842, 0.2977, 0.6645], ["B", 0.2866, 0.9495, 0.9848], ["Mg", 0.5244, 0.5998, 0.7614], ["B", 0.4573, 0.2412, 0.0444], ["Mg", 0.1104, 0.9004, 0.3527], ["Mg", 0.9418, 0.7862, 0.1669], ["O", 0.1996, 0.1687, 0.6415], ["O", 0.2917, 0.7502, 0.8131], ["Mg", 0.1294, 0.1132, 0.4696], ["B", 0.5076, 0.8875, 0.568], ["O", 0.819, 0.0456, 0.8658], ["Mg", 0.3229, 0.9265, 0.4736], ["B", 0.0895, 0.1539, 0.6753], ["B", 0.1035, 0.3423, 0.3367], ["O", 0.9047, 0.2126, 0.0349], ["Mg", 0.6682, 0.2919, 0.6351], ["O", 0.0921, 0.8478, 0.1904], ["Mg", 0.4203, 0.8635, 0.7827], ["O", 0.4898, 0.8864, 0.4505], ["O", 0.9398, 0.0197, 0.0899], ["B", 0.3238, 0.6055, 0.1379], ["O", 0.7157, 0.4974, 0.0931], ["O", 0.4733, 0.1057, 0.3217], ["O", 0.9575, 0.6138, 0.4461], ["O", 0.7571, 0.6359, 0.7889], ["O", 0.0004, 0.0247, 0.3744], ["O", 0.1558, 0.6289, 0.4908], ["Mg", 0.678, 0.7855, 0.7393], ["O", 0.3986, 0.2458, 0.144], ["B", 0.0565, 0.6777, 0.4659], ["Mg", 0.8272, 0.9261, 0.9873], ["Mg", 0.8934, 0.041, 0.51], ["B", 0.3733, 0.137, 0.3829], ["B", 0.8248, 0.9705, 0.7716], ["O", 0.2814, 0.3803, 0.8205], ["O", 0.4672, 0.4297, 0.3269], ["Mg", 0.8918, 0.717, 0.8622], ["B", 0.2689, 0.4449, 0.7278], ["O", 0.7344, 0.4287, 0.2816], ["O", 0.8653, 0.7633, 0.0208], ["O", 0.5365, 0.6113, 0.6014], ["O", 0.8466, 0.1997, 0.4318], ["O", 0.5394, 0.7604, 0.8233], ["Mg", 0.1096, 0.9782, 0.0953], ["Mg", 0.5272, 0.2785, 0.375], ["O", 0.0975, 0.2861, 0.4442], ["O", 0.7041, 0.2342, 0.0341], ["O", 0.0081, 0.1395, 0.5904], ["Mg", 0.8729, 0.169, 0.7575], ["B", 0.6812, 0.4873, 0.2008], ["B", 0.9441, 0.5164, 0.5144], ["Mg", 0.7495, 0.6616, 0.0832], ["O", 0.0406, 0.795, 0.4691], ["O", 0.1598, 0.9473, 0.5263], ["O", 0.4944, 0.3302, 0.9821], ["Mg", 0.5819, 0.7238, 0.4704], ["Mg", 0.427, 0.0608, 0.1616], ["O", 0.2418, 0.6298, 0.2153], ["O", 0.6693, 0.4623, 0.6373], ["B", 0.5564, 0.1696, 0.7591], ["O", 0.9718, 0.5221, 0.6261], ["Mg", 0.6631, 0.3831, 0.9721], ["O", 0.2122, 0.3913, 0.3236], ["O", 0.6937, 0.596, 0.4832], ["Mg", 0.2553, 0.3443, 0.4782], ["Mg", 0.589, 0.9676, 0.3445], ["O", 0.6092, 0.8435, 0.6027], ["O", 0.2905, 0.9584, 0.1013], ["O", 0.0954, 0.1373, 0.0428], ["Mg", 0.1393, 0.8174, 0.8219], ["O", 0.8131, 0.6835, 0.2477], ["Mg", 0.6584, 0.1035, 0.9316], ["O", 0.3458, 0.4979, 0.0976], ["Mg", 0.2785, 0.6581, 0.377], ["B", 0.9799, 0.1279, 0.0552], ["O", 0.2793, 0.0684, 0.3869], ["O", 0.2671, 0.8219, 0.3527], ["Mg", 0.946, 0.2885, 0.5349], ["Mg", 0.2549, 0.8, 0.1892], ["O", 0.6673, 0.9586, 0.0251], ["O", 0.6566, 0.7938, 0.3294], ["O", 0.0157, 0.3453, 0.2667], ["O", 0.3775, 0.2413, 0.4357], ["O", 0.3911, 0.5855, 0.8693], ["O", 0.8356, 0.0129, 0.6674], ["O", 0.8879, 0.4311, 0.4606], ["O", 0.6663, 0.2014, 0.7853], ["B", 0.1058, 0.853, 0.5599], ["B", 0.715, 0.5472, 0.8532], ["O", 0.4117, 0.914, 0.6289], ["Mg", 0.3309, 0.2423, 0.7181], ["B", 0.5029, 0.5378, 0.3127], ["O", 0.4542, 0.6371, 0.3561], ["O", 0.3276, 0.1487, 0.865], ["B", 0.608, 0.8879, 0.0918], ["O", 0.8187, 0.857, 0.8002], ["Mg", 0.8055, 0.5595, 0.3696], ["O", 0.8216, 0.882, 0.2447]]}, "run_times": ["r²SCAN and HSE06 on the channel's crystal in our DFT code (8 atoms): 8 s on 16 vCPUs (Intel Xeon).", "melt, quench and vibrations of the glass with PET-MAD, 6 runs (132 atoms): 3,853 to 4,611 s each on 4 vCPUs (AMD EPYC).", "r²SCAN relaxation of the glass in our DFT code, 6 runs (132 atoms): 146 to 517 s each on 16 vCPUs (AMD EPYC, Intel Xeon).", "levels of the glass in our DFT code, once with HSE06 and twice with dielectric-dependent PBE0, 6 runs (132 atoms): 343 to 592 s each on 16 vCPUs (Intel Xeon).", "melt and quench of the insulator on the channel with PET-MAD, 10 runs (301 atoms): 1,231 to 1,827 s each on 16 vCPUs (AMD EPYC).", "r²SCAN relaxation of the stack in our DFT code, 10 runs (397 atoms): 206 to 547 s each on 16 vCPUs (Intel Xeon)."]}